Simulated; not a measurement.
{"formula": "In2TeSe4", "space_group": "I4/m", "property": "band gap", "method": {"name": "HSE06, without phonons or spin–orbit coupling, but for the values that name the coupling", "program": "dft", "known_error": "In our tests on 150 semiconductors to which it gave 1 to 4 eV, HSE06 missed the measured gap by 0.3 eV on average, and was up to about 1 eV too narrow in ionic ones."}, "notes": ["HSE06's band edges were sought on its k-mesh, at points where the ground state's bands lie at or near their edges, and where its own levels pointed to a narrower gap. So a place that symmetry doesn't fix is usually taken from those bands, and is only rough.", "The change that spin–orbit coupling makes to the gap is from HSE06 made self-consistent with it.", "Coordinates of k are in the reciprocal axes of the conventional cell."], "values": {"band_gap_eV": 2.05, "gap_type": "indirect", "valence_top_at": "near k = (0.5, 0.5, 0.25)", "conduction_bottom_at": "near k = (0.26, 0.14, 0)", "least_direct_gap_eV": 2.21, "least_direct_gap_at": "near k = (0.28, 0.15, 0.02)", "band_gap_with_spin_orbit_eV": 2.04, "least_direct_gap_with_spin_orbit_eV": 2.17}, "structure": {"cell": {"a": 7.566, "c": 6.967}, "sites": [["In", "4d", 0, 0.5, 0.25], ["Te", "2a", 0, 0, 0], ["Se", "8h", 0.1891, 0.3236, 0]], "relaxed_in": "r²SCAN+rVV10", "starting_structure": "a calculated one from the Alexandria database"}, "ground_state": {"method": "r²SCAN+rVV10", "program": "dft", "energy_above_hull_meV_per_atom": 0, "band_gap_eV": 1.62, "band_gap_with_spin_orbit_eV": 1.63, "magnetic_order": "none"}, "run_times": {"this_property": ["HSE06 single point with band energies, 2 runs (7 atoms): 17 s (3×3×3 k-mesh, bands at 3 k-points) and 38 s (45 k-points, bands at 8 k-points) on 16 vCPUs (AMD EPYC).", "HSE06+SOC single point with band energies (7 atoms, 3×3×3 k-mesh, bands at 3 k-points): 1.7 min on 16 vCPUs (AMD EPYC).", "Together these used 42 vCPU-minutes."]}}